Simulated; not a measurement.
{"formula": "La2Au4Ge3Bi", "space_group": "P-4m2", "property": "orbital make-up of the electronic states", "method": {"name": "r²SCAN, with Löwdin's projections of the states", "program": "our DFT code", "known_error": "In our tests on 61 crystals, our DFT code and VASP agreed within 0.05 eV on a centre and 1 point on a share nine times in ten, but another choice of orbitals often changes a share by 10 to 60% of itself, and typically moves a centre by 0.1 eV, or by 0.3 for an early metal's d and 0.7 for a metal's p."}, "notes": ["Our DFT code projects the states on free atoms' orbitals, made orthogonal by Löwdin's method, and our own script averages over energy, so counts and shares are approximate.", "A shell's centre is the mean energy of the middle 80% of its filled states, over all its element's atoms, and its marks are the means around their 10% and 90% points. Its count includes its share of the bonds, so a formally empty shell has one too.", "Energies are from the Fermi level, and states are counted down to −12 eV, or −17 for La 5d, Ge 4s, Ge 4p, Bi 6s and Bi 6p. A shell may have gaps between its marks, so its centre is a mean and needn't be a level. Weight in a distant band can pull a mark far out, and the centre too.", "Densities of states are of both spins, and are converged to about 5%, except beside narrow peaks and in dips. Those at the Fermi level are averaged over about 0.1 eV, so beside a steep edge they take in its tail.", "The rest of the states lies in shells that aren't named, such as most elements' outer s, or in no orbital, as between the atoms. Most metals' empty p shells aren't projected on, so their neighbours' counts and shares take in part of that weight.", "The d shell of La is wide enough to take in part of the neighbours' states, so its weight in the filled states and at the Fermi level can be too high.", "The f shell of La is empty in the free atom, so its count is mixed in from other states, and its weight in the filled states and at the Fermi level depends much on the projection.", "These states are calculated without spin–orbit coupling, which would split Au 5d and Bi 6p."], "values": {"filled_shells": {"La 5d": {"electrons_per_atom": 2.1, "centre_eV": -2.65, "lower_mark_eV": -7.7, "upper_mark_eV": -0.4}, "La 4f": {"electrons_per_atom": 0.2, "centre_eV": -1.9, "lower_mark_eV": -5.5, "upper_mark_eV": -0.2}, "Au 5d": {"electrons_per_atom": 9.6, "centre_eV": -5.16, "lower_mark_eV": -6.3, "upper_mark_eV": -3.6}, "Ge 4s": {"electrons_per_atom": 1.6, "centre_eV": -8.63, "lower_mark_eV": -10.5, "upper_mark_eV": -2.6}, "Ge 4p": {"electrons_per_atom": 3.0, "centre_eV": -3.34, "lower_mark_eV": -6.5, "upper_mark_eV": -0.6}, "Bi 6s": {"electrons_per_atom": 1.8, "centre_eV": -11.17, "lower_mark_eV": -12.7, "upper_mark_eV": -3.7}, "Bi 6p": {"electrons_per_atom": 3.3, "centre_eV": -3.63, "lower_mark_eV": -7.5, "upper_mark_eV": -0.8}}, "states_at_the_fermi_level_per_eV_per_atom": 0.34, "mean_states_per_eV_per_atom_in_ranges_from_the_fermi_level": {"−1.5 to 0 eV": 0.47, "−0.3 to 0 eV": 0.43, "0 to 0.3 eV": 0.23, "0 to 1.5 eV": 0.46}, "shares_at_the_fermi_level_percent": {"Ge 4p": 32, "La 5d": 28, "Au 5d": 11, "Bi 6p": 9, "La 4f": 6, "Ge 4s": 3, "Bi 6s": 1, "the rest": 10}, "states_at_the_fermi_level_per_eV_per_atom_of_its_element": {"La 5d": 0.48, "La 4f": 0.1, "Au 5d": 0.091, "Ge 4s": 0.04, "Ge 4p": 0.37, "Bi 6s": 0.044, "Bi 6p": 0.31}}, "structure": {"cell": {"a": 4.494, "c": 11.216}, "sites": [["La", "2g", 0, 0.5, 0.2248], ["Au", "1a", 0, 0, 0], ["Au", "1b", 0.5, 0.5, 0], ["Au", "2g", 0, 0.5, 0.6562], ["Ge", "1c", 0.5, 0.5, 0.5], ["Ge", "2g", 0, 0.5, 0.8764], ["Bi", "1d", 0, 0, 0.5]], "relaxed_in": "r²SCAN", "starting_structure": "a calculated one from the Alexandria database"}, "ground_state": {"method": "r²SCAN", "program": "our DFT code", "energy_above_hull_meV_per_atom": 55, "magnetic_order": "none"}, "notes_on_the_results": {"notes": ["Within 1.5 eV of the Fermi level the density of states, per eV and atom and averaged over about 0.1 eV, is highest (1.51) at the upper end of that range. Within 1.5 eV of the Fermi level it is lowest (0.21) at +0.20 eV."]}, "run_times": {"this_property": ["Our DFT code, r²SCAN single point with density of states (10 atoms, 256 k-points, 1,350-point k-mesh for the density of states): 42 s on 16 vCPUs (AMD EPYC)."]}}